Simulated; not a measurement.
{"formula": "MnH10As4O16", "space_group": "P-1", "property": "electric field gradients and quadrupole couplings", "method": {"name": "r²SCAN+U+rVV10 (U = 1.7 eV on Mn)", "program": "dft", "known_error": "In our tests on 74 crystals, none a known magnet or with a U, 83 quadrupole couplings lay typically 10% from the measured ones, but small ones can be far off, and in four salts with nearly degenerate d orbitals Fe's Mössbauer splittings were mostly 1.6 to 3 times too large."}, "notes": ["The gradients are for atoms at rest. Vzz is the tensor's principal value of largest size. A coupling is the size of eQVzz/h, for the isotope's tabulated quadrupole moment Q (Stone, IAEA, INDC(NDS)-0833, 2021). A site's number counts its element's sites in the structure's order.", "The gradients are those of the magnetic state, whose order, uneven filling of the orbitals or slight distortion can give a site a gradient or an asymmetry that the structure's symmetry forbids. Where it makes a site's atoms differ, the largest is given. An NQR line leaves out the hyperfine field of that order, which would split it.", "Our tests had no ²H. Where water or a CH₃, NH₃ or NH₄ group turns, a measured coupling is an average, and can be far smaller.", "The remaining notes are on the crystal's structure and ground state.", "In our tests on oxides of divalent Mn or Ni, the gap in r²SCAN with a U was mostly too narrow, by up to 1.8 eV.", "r²SCAN+U+rVV10 can choose the wrong magnetic order, or give one to a crystal that really has none."], "caution": "Some of these results are doubtful; see the notes after them.", "values": {"sites": {"Mn": {"Vzz_1e21_V_per_m2": -2.26, "asymmetry": 0.25, "isotope": "55Mn", "quadrupole_coupling_size_MHz": 18.0, "highest_NQR_line_MHz": 5.35}, "H1": {"Vzz_1e21_V_per_m2": 1.8, "asymmetry": 0.24, "isotope": "2H", "quadrupole_coupling_size_MHz": 0.124, "highest_NQR_line_MHz": 0.101}, "H2": {"Vzz_1e21_V_per_m2": 3.36, "asymmetry": 0.13, "isotope": "2H", "quadrupole_coupling_size_MHz": 0.232, "highest_NQR_line_MHz": 0.181}, "H3": {"Vzz_1e21_V_per_m2": 2.64, "asymmetry": 0.17, "isotope": "2H", "quadrupole_coupling_size_MHz": 0.183, "highest_NQR_line_MHz": 0.145}, "H4": {"Vzz_1e21_V_per_m2": 2.42, "asymmetry": 0.19, "isotope": "2H", "quadrupole_coupling_size_MHz": 0.167, "highest_NQR_line_MHz": 0.133}, "H5": {"Vzz_1e21_V_per_m2": 3.3, "asymmetry": 0.13, "isotope": "2H", "quadrupole_coupling_size_MHz": 0.228, "highest_NQR_line_MHz": 0.179}, "As1": {"Vzz_1e21_V_per_m2": -5.01, "asymmetry": 0.74, "Vzz_axis": "towards a neighbouring O", "isotope": "75As", "quadrupole_coupling_size_MHz": 37.7, "highest_NQR_line_MHz": 20.5}, "As2": {"Vzz_1e21_V_per_m2": -7.32, "asymmetry": 0.51, "Vzz_axis": "at 20° to its shortest bond (to O)", "isotope": "75As", "quadrupole_coupling_size_MHz": 55.1, "highest_NQR_line_MHz": 28.7}, "O1": {"Vzz_1e21_V_per_m2": -13.8, "asymmetry": 0.89, "isotope": "17O", "quadrupole_coupling_size_MHz": 8.53, "highest_NQR_line_MHz": 2.3}, "O2": {"Vzz_1e21_V_per_m2": 13.5, "asymmetry": 0.39, "isotope": "17O", "quadrupole_coupling_size_MHz": 8.35, "highest_NQR_line_MHz": 2.44}, "O3": {"Vzz_1e21_V_per_m2": 13.3, "asymmetry": 0.94, "isotope": "17O", "quadrupole_coupling_size_MHz": 8.24, "highest_NQR_line_MHz": 2.2}, "O4": {"Vzz_1e21_V_per_m2": 13.8, "asymmetry": 0.37, "isotope": "17O", "quadrupole_coupling_size_MHz": 8.54, "highest_NQR_line_MHz": 2.5}, "O5": {"Vzz_1e21_V_per_m2": 13.0, "asymmetry": 0.99, "isotope": "17O", "quadrupole_coupling_size_MHz": 8.06, "highest_NQR_line_MHz": 2.13}, "O6": {"Vzz_1e21_V_per_m2": 13.7, "asymmetry": 0.31, "isotope": "17O", "quadrupole_coupling_size_MHz": 8.5, "highest_NQR_line_MHz": 2.51}, "O7": {"Vzz_1e21_V_per_m2": -13.3, "asymmetry": 0.97, "isotope": "17O", "quadrupole_coupling_size_MHz": 8.2, "highest_NQR_line_MHz": 2.18}, "O8": {"Vzz_1e21_V_per_m2": -12.7, "asymmetry": 0.9, "isotope": "17O", "quadrupole_coupling_size_MHz": 7.88, "highest_NQR_line_MHz": 2.12}}}, "structure": {"cell": {"a": 5.516, "b": 7.324, "c": 8.308, "alpha": 99.27, "beta": 99.06, "gamma": 92.28}, "sites": [["Mn", "1a", 0, 0, 0], ["H", "2i", 0.0028, 0.3597, 0.2497], ["H", "2i", 0.2199, 0.1398, 0.5715], ["H", "2i", 0.3452, 0.3274, 0.956], ["H", "2i", 0.3842, 0.9038, 0.2682], ["H", "2i", 0.4084, 0.415, 0.3629], ["As", "2i", 0.0384, 0.3289, 0.7434], ["As", "2i", 0.4244, 0.8288, 0.7722], ["O", "2i", 0.0963, 0.2309, 0.5522], ["O", "2i", 0.14, 0.8172, 0.8143], ["O", "2i", 0.1149, 0.4811, 0.2895], ["O", "2i", 0.1252, 0.8176, 0.177], ["O", "2i", 0.3089, 0.4097, 0.8705], ["O", "2i", 0.347, 0.1655, 0.0697], ["O", "2i", 0.4368, 0.6466, 0.6155], ["O", "2i", 0.4517, 0.0259, 0.6849]], "relaxed_in": "r²SCAN+U+rVV10 (U = 1.7 eV on Mn)", "starting_structure": "a calculated one from the Open Quantum Materials Database"}, "ground_state": {"method": "r²SCAN+U+rVV10", "program": "dft", "energy_above_hull_meV_per_atom": 18, "magnetic_order": "antiferromagnetic"}, "notes_on_the_results": {"notes": ["By Löwdin's projections, As1's p orbital along the axis of Vzz holds 0.64 electrons, and the two across it 0.65 each on average; As2's p orbital along the axis of Vzz holds 0.64 electrons, and the two across it 0.66 each on average. These counts move charge from anions to cations, so they compare only between sites with like neighbours, and to about 0.03 electron. In our tests an imbalance of under 0.2 electron followed the gradient poorly.", "Where the asymmetry is near 1, Vzz's sign and axis say little."]}, "run_times": {"this_property": ["r²SCAN+U+rVV10 single point with electric field gradients (62 atoms, 72 k-points, spin-polarised): 4.6 min on 16 vCPUs (Intel Xeon).", "r²SCAN+U+rVV10 single point (62 atoms, 72 k-points, spin-polarised): 7.3 min on 16 vCPUs (Intel Xeon).", "Together these used 3.2 vCPU-hours."]}}